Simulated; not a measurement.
{"formula": "Sc3Fe2Si3", "space_group": "Cmcm", "property": "altermagnetism and spin splitting", "method": {"name": "r²SCAN", "program": "dft", "known_error": "Its classing of a given order agreed with a second analysis for all 137 antiferromagnets in our tests, so it is as sure as the calculated order and structure."}, "notes": ["In the calculated order, spins are opposed in all of the Fe–Fe pairs at 3.01 Å and in none at 3.96 Å. The real crystal's pattern can be another.", "The remaining notes are on the crystal's structure and ground state.", "r²SCAN puts the magnetic metals Cr, Fe and Co too low in energy beside many of their compounds, so one that has been made can seem unstable, most of all where that element is among its competing phases.", "A non-collinear magnetic order, of which none was calculated, may be lower.", "r²SCAN can give a metal moments that are too large, or that the real one lacks, and can choose the wrong order."], "structure": {"cell": {"a": 3.964, "b": 9.934, "c": 13.013}, "sites": [["Sc", "4c", 0, 0.1347, 0.25], ["Sc", "8f", 0, 0.417, 0.1129], ["Fe", "8f", 0, 0.2849, 0.583], ["Si", "4c", 0, 0.8297, 0.25], ["Si", "8f", 0, 0.1137, 0.0403]], "relaxed_in": "r²SCAN", "starting_structure": "a calculated one from the Materials Project"}, "values": {"is_altermagnet": false, "largest_spin_moment_within_a_sphere_μB": 1.81, "best_other_order_less_best_altermagnet_meV_per_magnetic_atom": -33}, "ground_state": {"method": "r²SCAN", "program": "dft", "energy_above_hull_meV_per_atom": 4, "magnetic_order": "antiferromagnetic"}, "notes_on_the_results": {"notes": ["It isn't an altermagnet, since an inversion takes one spin's atoms to the other's, which makes the two spins' bands the same at every k-point. Of the orders that were searched, the best altermagnet lies 33 meV per Fe higher. That compares the best order of each sort on the structure and k-points of the search's rougher runs, and so leaves out what each gains by relaxing."]}}